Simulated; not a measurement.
{"formula": "CsCr3O8", "space_group": "Pnma", "property": "relaxed structure and formation energy", "method": {"name": "r²SCAN+U (U = 1 eV on Cr)", "program": "dft", "known_error": "On oxides and halides with a U in our tests, it missed measured formation enthalpies by 0.03 eV per atom and volumes by 1% on average. Its competing phases and elements may have used any of our builds. Put on one zero, their energies agreed within 0.13 meV per atom in nine of ten, but about one magnetic run in fifty ended in another state."}, "notes": ["The hull is built from a list of measured and predicted phases of these elements, in the same method. Most of those were relaxed by a learned potential and then loosely by DFT, which in a few left the potential's cell as it was.", "The energies of the metals with a U, and of O₂, F₂ and Cl₂, each have a shift that is fitted to measured formation enthalpies.", "A label such as Cr1 counts that element's sites, in the structure's order.", "The formation energy is relative to bcc Cs, Cr's fitted energy and O₂'s fitted energy.", "A real form can lie above another if it is made at high pressure or temperature. DFT can also misrank two forms, as r²SCAN puts rutile above anatase, and hcp Co above bcc.", "Its gap is called direct or indirect in the zone of the magnetic cell, which is twice as large as the crystal's primitive cell and folds its bands.", "In our tests on oxides, the gap in r²SCAN with a U missed measured ones by 0.5 eV on average, and was about as often too wide as too narrow.", "r²SCAN+U can choose the wrong magnetic order, or give one to a crystal that really has none."], "values": {"formation_energy_eV_per_atom": -1.961, "energy_above_hull_meV_per_atom": 6, "band_gap_eV": 1.88, "gap_is_direct": false, "least_direct_gap_eV": 1.91, "density_g_per_cm3": 3.73, "volume_Å3_per_atom": 15.46, "magnetic_order": "antiferromagnetic", "kind_of_order_is_decided_in_this_method": true, "net_moment_μB_per_formula_unit": 0.0, "dimensions_of_bonding": 3, "is_polar": false, "nearest_neighbours_Å": {"Cr–O": 1.59, "Cs–O": 2.99}, "neighbours": {"Cs": "14 O at 2.99 to 3.67 Å", "Cr1 and Cr2": "4 O at 1.59 to 1.67 Å [CrO₄ tetrahedron]", "Cr3": "6 O (4 at 1.95 and 2 at 1.96 Å) [CrO₆ octahedron]", "O1": "2 Cr at 1.64 and 1.95 Å (145° apart)", "O2": "1 Cr at 1.59 Å and 3 Cs (2 at 3.30 and 1 at 3.41 Å)", "O3": "1 Cr at 1.59 Å and 3 Cs (1 at 2.99 and 2 at 3.42 Å)", "O4": "2 Cr at 1.67 and 1.95 Å (134° apart) and 2 Cs at 3.36 Å", "O5": "2 Cr at 1.65 and 1.95 Å (168° apart) and 1 Cs at 3.67 Å", "O6": "2 Cr at 1.67 and 1.96 Å (135° apart) and 2 Cs at 3.18 and 3.63 Å"}, "shortest_distances_of_other_pairs_Å": {"Cr–Cr": 3.34, "Cs–Cr": 3.7}, "lowest_mixture_of_other_formulas": [{"formula": "Cs2Cr2O7", "space_group": "C2/c", "share_of_atoms": 0.458, "formation_energy_eV_per_atom": -1.953, "structure_is_by_analogy": true}, {"formula": "Cr5O12", "space_group": "Pbcn", "share_of_atoms": 0.354, "formation_energy_eV_per_atom": -1.84, "structure_is_from": "the Materials Project"}, {"formula": "CrO2", "space_group": "P4_2/mnm", "share_of_atoms": 0.188, "formation_energy_eV_per_atom": -2.077, "structure_is_from": "the Materials Project"}], "energy_above_that_mixture_meV_per_atom": -25}, "measured": ["Measured at an unlisted temperature: a = 15.957 Å, b = 5.505 Å and c = 8.264 Å (Arkiv foer Kemi 26, 141, 1967; COD 1542252). The relaxed volume is 2.2% larger. In the measured cell, the relaxed fractional coordinates put every atom within 0.16 Å of its measured place.", "Measured: volume 15.12 Å³/atom (diffraction)."], "structure": {"cell": {"a": 16.205, "b": 5.493, "c": 8.339}, "sites": [["Cs", "4c", 0.22, 0.25, 0.0115], ["Cr", "4c", 0.1083, 0.25, 0.5447], ["Cr", "4c", 0.4193, 0.25, 0.634], ["Cr", "4c", 0.4554, 0.25, 0.2398], ["O", "4c", 0.0165, 0.25, 0.4621], ["O", "4c", 0.1795, 0.25, 0.4131], ["O", "4c", 0.3344, 0.25, 0.7308], ["O", "4c", 0.3934, 0.25, 0.4401], ["O", "8d", 0.0279, -0.0021, 0.1758], ["O", "8d", 0.1198, 0.0008, 0.6581]], "relaxed_in": "r²SCAN+U (U = 1 eV on Cr)", "before_relaxation": {"source": "a measured one from the Crystallography Open Database", "space_group": "Pnma", "cell": {"a": 15.957, "b": 5.505, "c": 8.264}, "sites": [["Cs", "4c", 0.2137, 0.25, 0.0064], ["Cr", "4c", 0.1104, 0.25, 0.5419], ["Cr", "4c", 0.4205, 0.25, 0.6373], ["Cr", "4c", 0.4524, 0.25, 0.2407], ["O", "4c", 0.011, 0.25, 0.4699], ["O", "4c", 0.1822, 0.25, 0.4101], ["O", "4c", 0.337, 0.25, 0.7381], ["O", "4c", 0.3842, 0.25, 0.4459], ["O", "8d", 0.0242, 0.0092, 0.1743], ["O", "8d", 0.1234, 0.0113, 0.657]]}}, "notes_on_the_results": {"notes": ["DFT reaches this structure both by itself and after a learned potential has taken the relaxation's first steps. No distortion of lower symmetry was looked for, except any that an order of spins or orbitals brings, so the crystal may be unstable against one.", "Through their 4 O, Cr1 and Cr2 each share corners with 3 Cr (Cr–O–Cr 134 to 168°). Through its 6 O, Cr3 shares corners with 6 Cr (Cr–O–Cr 134 to 168°). That count leaves out Cs.", "The crystal lies 6 meV per atom above another structure of this formula, one built by analogy with a form of RbCr₃O₈, in space group C2/m. That structure has a formation energy of −1.967 eV per atom and 16.7 Å³ per atom, and is listed with 12 atoms in its primitive cell. On its own mesh of k-points, that structure's gap is 1.6 eV in r²SCAN+U (a full calculation may find another magnetic order, and a gap that differs by about 1 eV).", "The relaxed crystal is itself among the listed phases, one from the Materials Project, and the Materials Project or the COD lists a sample in its space group.", "Occupations of the d shells' natural orbitals, out of 1 for each spin, with U = 1 eV on Cr: Cr1, majority 0.47, 0.46, 0.45, 0.43 × 2 and minority 0.44, 0.43, 0.42, 0.41, 0.39; Cr2, majority 0.46 × 2, 0.44, 0.43, 0.42 and minority 0.45, 0.44 × 2, 0.43, 0.40; Cr3, majority 0.95 × 3, 0.30, 0.29 and minority 0.24, 0.23, 0.10 × 2, 0.09."]}, "run_times": {"relaxation_and_ground_state": ["The learned potential PET-OMat, first guess at the structure, which DFT may not use (48 atoms): 15 s on 4 vCPUs (AMD EPYC).", "r²SCAN+U single point, 4 runs (spin-polarised): from 75 s (48 atoms, 18 k-points, light settings) to 91 s (96 atoms, 9 k-points, light settings) on 4 vCPUs, summing to 5.7 min.", "r²SCAN+U single point (48 atoms, 60 k-points, spin-polarised): 4 s on one H100 GPU.", "r²SCAN+U single point (48 atoms, 64 k-points, spin-polarised): 38 s on 16 vCPUs (AMD EPYC).", "r²SCAN+U relaxation, 2 runs (48 atoms, spin-polarised): 51 s (12 k-points, 8 steps) and 75 s (8 k-points, 7 steps) on 16 vCPUs.", "r²SCAN+U single point (48 atoms, 12 k-points, light settings): 22 s on 4 vCPUs (AMD EPYC).", "r²SCAN+U single point, 15 runs (spin-polarised): from 14 s (48 atoms, 12 k-points, light settings) to 1.9 min (96 atoms, 32 k-points) on 16 vCPUs (AMD EPYC), summing to 9.6 min.", "r²SCAN+U single point with band energies, 2 runs (96 atoms, 32 k-points, spin-polarised): 3.4 min (bands at 37 k-points) and 3.6 min (bands at 19 k-points) on 16 vCPUs.", "Together these used 5.6 vCPU-hours and 4 s of an H100."]}}